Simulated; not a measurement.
{"formula": "Y6Ni2Bi", "space_group": "Immm", "property": "relaxed structure and formation energy", "method": {"name": "r²SCAN", "program": "dft", "known_error": "On alloys and other crystals with few anions or none in our tests, it missed measured formation enthalpies by 0.05 eV per atom and volumes by 1.5% on average. Its competing phases and elements may have used any of our builds. Put on one zero, their energies agreed within 0.13 meV per atom in nine of ten, but about one magnetic run in fifty ended in another state."}, "notes": ["A learned potential took the relaxation's first steps, and DFT finished it. No distortion of lower symmetry was looked for, except any that an order of spins or orbitals brings, so the crystal may be unstable against one.", "The values with spin–orbit coupling rest on a further run, with no atom moved. All the others leave it out.", "The hull is built from a list of measured and predicted phases of these elements, in the same method. Most of those were relaxed by a learned potential and then loosely by DFT, which in a few left the potential's cell as it was.", "In our tests the cohesive energies of 22 transition metals missed by 0.4 eV per atom on average, and a compound carries its elements' errors in proportion.", "Without spin–orbit coupling, which lowers free atoms of Tl, Pb, Bi and Po, the cohesive energy is too high.", "The states at the Fermi level are averaged over about 0.1 eV.", "A label such as Y1 counts that element's sites, in the structure's order.", "The formation energy is relative to hcp Y (ferromagnetic in r²SCAN, unlike the real metal; the moments lower that metal by about 40 meV per Y atom), ferromagnetic fcc Ni and rhombohedral Bi.", "Our list of phases has no other structure of this formula, so none was compared."], "structure": {"cell": {"a": 9.374, "b": 9.989, "c": 10.176}, "sites": [["Y", "8l", 0, 0.2868, 0.2208], ["Y", "8m", 0.1908, 0, 0.1739], ["Y", "8n", 0.3002, 0.3203, 0], ["Ni", "4g", 0, 0.1353, 0], ["Ni", "4i", 0, 0, 0.3747], ["Bi", "2b", 0, 0.5, 0.5], ["Bi", "2d", 0.5, 0, 0.5]], "relaxed_in": "r²SCAN", "before_relaxation": {"source": "a calculated one from the Alexandria database", "space_group": "Immm", "cell": {"a": 9.356, "b": 9.945, "c": 10.276}, "sites": [["Y", "8l", 0, 0.291, 0.2276], ["Y", "8m", 0.1882, 0, 0.1741], ["Y", "8n", 0.2966, 0.3188, 0], ["Ni", "4g", 0, 0.1449, 0], ["Ni", "4i", 0, 0, 0.3765], ["Bi", "2b", 0, 0.5, 0.5], ["Bi", "2d", 0.5, 0, 0.5]]}}, "values": {"formation_energy_eV_per_atom": -0.389, "energy_above_hull_meV_per_atom": 58, "cohesive_energy_eV_per_atom": 4.42, "band_gap_eV": 0.0, "states_at_fermi_level_per_eV_per_atom": 0.85, "unenhanced_sommerfeld_coefficient_mJ_per_K2_per_mol_of_atoms": 2.01, "density_g_per_cm3": 5.99, "volume_Å3_per_atom": 26.47, "magnetic_order": "none", "formation_energy_with_spin_orbit_eV_per_atom": -0.38, "band_gap_with_spin_orbit_eV": 0.0, "states_at_fermi_level_with_spin_orbit_per_eV_per_atom": 0.84, "dimensions_of_bonding": 3, "is_polar": false, "nearest_neighbours_Å": {"Ni–Ni": 2.55, "Y–Ni": 2.71, "Y–Bi": 3.1}, "neighbours": {"Y1": "2 Ni at 2.71 and 3.26 Å, 2 Bi at 3.10 and 3.55 Å and 6 Y (2 at 3.41, 2 at 3.57 and 2 at 3.62 Å)", "Y2": "3 Ni (1 at 2.72 and 2 at 2.86 Å), 1 Bi at 3.40 Å and 4 Y (2 at 3.41, 1 at 3.54 and 1 at 3.58 Å)", "Y3": "3 Ni (2 at 2.89 and 1 at 3.37 Å, the nearest two 52° apart), 2 Bi at 3.34 and 3.71 Å and 10 Y at 3.57 to 3.80 Å", "Ni1 and Ni2": "1 Ni at 2.55 to 2.70 Å and 8 Y (6 at 2.71 to 2.89 and 2 at 3.26 to 3.37 Å)", "Bi1": "12 Y (4 at 3.40, 4 at 3.55 and 4 at 3.71 Å) [icosahedron]", "Bi2": "8 Y (4 at 3.10 and 4 at 3.34 Å)"}, "shortest_distances_of_other_pairs_Å": {"Ni–Bi": 3.64}, "lowest_mixture_of_other_formulas": [{"formula": "Y12Ni6Bi", "space_group": "Im-3", "share_of_atoms": 0.576, "formation_energy_eV_per_atom": -0.385, "structure_is_from": "Alexandria"}, {"formula": "Y5NiBi2", "space_group": "Pnma", "share_of_atoms": 0.323, "formation_energy_eV_per_atom": -0.697, "structure_is_by_analogy": true}, {"formula": "Y", "share_of_atoms": 0.101}], "energy_above_that_mixture_meV_per_atom": 58}, "notes_on_the_results": {"notes": ["No lower state came from starting with parallel or opposed spins."]}, "run_times": {"relaxation_and_ground_state": ["The learned potential PET-OMat, first guess at the structure, which DFT may not use (18 atoms): 8 s on 4 vCPUs (AMD EPYC).", "r²SCAN single point, 2 runs (18 atoms): 29 s (4×4×4 k-mesh, light settings) and 70 s (3×3×3 k-mesh, spin-polarised) on 4 vCPUs (Intel Xeon).", "r²SCAN single point, 19 runs (18 atoms): from 12 s to 72 s (both of those: 4×4×4 k-mesh, spin-polarised, light settings) on 16 vCPUs (Intel Xeon), summing to 13 min.", "r²SCAN relaxation (18 atoms, 96 k-points, 6 steps): 43 s on 16 vCPUs (Intel Xeon).", "r²SCAN single point with band energies (18 atoms, 96 k-points, bands at 107 k-points): 38 s on 16 vCPUs (Intel Xeon).", "r²SCAN single point with density of states (18 atoms, 45 k-points, 360-point k-mesh for the density of states): 16 s on 16 vCPUs (Intel Xeon).", "r²SCAN+SOC single point with density of states (18 atoms, 45 k-points, 360-point k-mesh for the density of states): 52 s on 16 vCPUs (Intel Xeon).", "Together these used 4.1 vCPU-hours."]}}